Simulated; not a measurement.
{"formula": "Y3CoAlS7", "space_group": "P6_3", "property": "band gap", "method": {"name": "HSE06, without phonons or spin–orbit coupling", "program": "dft", "known_error": "In our tests on 44 magnetic insulators of 3d metals, HSE06 missed the measured gap, mostly an edge of absorption, by 0.7 eV on average, and was usually too wide."}, "notes": ["Whether the gap is direct is judged in the zone of the magnetic cell, which is twice as large as the crystal's primitive cell and folds its bands.", "HSE06 can open a false gap in a magnetic chalcogenide, pnictide or intermetallic compound of V, Cr, Fe, Co or Ni that is really a metal, or make a real gap far too wide: in one of our tests three times the measured one.", "The remaining notes are on the crystal's structure and ground state.", "r²SCAN can choose the wrong magnetic order, or give one to a crystal that really has none."], "caution": "The crystal's structure or ground state is in some doubt; see the notes after the results.", "structure": {"cell": {"a": 9.6, "c": 6.146}, "sites": [["Y", "6c", 0.1543, 0.3777, 0], ["Co", "2a", 0, 0, 0.3281], ["Al", "2b", "1/3", "2/3", 0.426], ["S", "2b", "1/3", "2/3", 0.7887], ["S", "6c", 0.0912, 0.5698, 0.2713], ["S", "6c", 0.1019, 0.2351, 0.5929]], "relaxed_in": "r²SCAN", "starting_structure": "a calculated one from the Materials Project"}, "values": {"band_gap_eV": 2.49, "gap_type": "indirect, but nearly direct", "least_direct_gap_eV": 2.51}, "ground_state": {"method": "r²SCAN", "program": "dft", "energy_above_hull_meV_per_atom": 29, "band_gap_eV": null, "magnetic_order": "antiferromagnetic", "kind_of_order_is_decided_in_this_method": false}, "notes_on_the_results": {"notes": ["HSE06 was started in more than one way, since it can stay in whichever state of an open shell it begins with.", "The run that is given began from a filling of the orbitals that a search in PBEsol+U had found, with a U on the d or f orbitals in its semilocal first stage alone.", "It ends 0.7 meV per atom below the state that HSE06 reaches from r²SCAN's moments alone, on the same structure, though in another build of the DFT code.", "Its orbitals have less symmetry than the structure, which wasn't relaxed in that state.", "A distortion would probably widen the gap, and an edge may lie at only some of the k-points that the structure makes equivalent.", "Another state of the electrons lies only 0.7 meV per atom above this one in HSE06, and has a gap of about 1.9 eV, so the result hangs on a very small difference in energy.", "The remaining notes are on the crystal's structure and ground state.", "In its magnetic order, a distortion shifts atoms by up to 0.02 Å, which is averaged out in the structure that is given."]}, "run_times": {"this_property": ["HSE06 single point with band energies (48 atoms, 8 k-points, bands at 2 k-points, spin-polarised): 4.7 min on 32 vCPUs (AMD EPYC).", "PBEsol+U single point (48 atoms, 4 k-points, spin-polarised): 78 s on 4 vCPUs (Intel Xeon).", "PBEsol+U single point (48 atoms, 4 k-points, spin-polarised): 19 s on 16 vCPUs (Intel Xeon).", "PBEsol+U search for the lowest filling of the orbitals (48 atoms, 4 k-points, spin-polarised, light settings): 11 min on 4 vCPUs (Intel Xeon).", "HSE06 single point with band energies (48 atoms, 8 k-points, bands at 2 k-points, spin-polarised): 36 min on 32 vCPUs (Intel Xeon).", "Together these used 23 vCPU-hours."]}}